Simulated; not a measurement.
{"material": "Rh₂Si on ZnTe(001)", "family": "semiconductors under one contact", "design": {"semiconductor": "ZnTe", "face": "(001)", "contact": "Rh2Si"}, "name": "Rh₂Si on ZnTe(001)", "semiconductor": "ZnTe", "semiconductor_face": "(001)", "contact": "Rh2Si", "contact_structure": "Co₂Si type", "contact_space_group": "Pnma", "spin": "none, so any magnetic order is left out", "terminating_element": null, "segregated_element": null, "method": "Periodic cells of alternating semiconductor and contact, each with two interfaces and its own orientation of the contact, which takes the strain. The learned potential PET-MAD chose each cell's endings and arrangement. Our DFT code then relaxed all but the semiconductor's middle in r²SCAN (PAW, 480 eV). A barrier joins r²SCAN's Fermi level to the bulk's HSE06 band edges through the electrostatic potential in that middle, with spin–orbit coupling in the valence edge. It and the interface energy are means of the cell's two interfaces. The interface energy is against the bulk semiconductor and the strained contact, whose strain energy is the learned potential's, at the chemical potentials given, which are in the middle of any range that is left free, and against the pure element for any added atoms. That with no reservoir has each cell at the potentials that favour it least, of those that the two crystals allow. A relaxation has settled once its forces are under 0.12 eV/Å and the next step promises under 0.03 eV, or once they are under 0.35 eV/Å and two steps have gained under 0.03 eV.", "check_against_measurements": {"summary": "The calculated electron barriers were compared with 84 published values, for cleanly laid metals and a few silicides on 16 semiconductors, and their difference between two semiconductors under one contact was 0.42 eV off (root mean square), or 0.38 eV without two partly finished cases. Diamond, SiC, GaN and ZnO were then set aside, as their barriers had been 0.6 to 1.2 eV off in separate checks of changing the contact, and on the other eleven it was 0.30 eV off, against 0.58 eV for predicting none, with barriers that were 0.16 eV too low on average, and nearly 0.4 eV on ZnS, ZnTe and CdTe. The difference between two contacts on one III–V crystal was worse than predicting none, and so was that between two nitrides or other such compounds on Si or Ge. On Ge, counting a later comparison, six of the seven contacts that were calculated under 0.35 eV measure 0.49 to 0.60. The ordered alloys, InAs, GaSb, AlSb, AlP, BP, BAs, BeTe, CdSe, the polar faces of CdS, compound contacts on any of these but Si and Ge, hole barriers, interface energies and the effect of changing the face are unchecked.", "properties": {"electron barrier": {"bar": "missed, with an error in a change of 0.42 eV, against a bar of 0.40 and 1.50 for predicting no change, once two partly finished cases are counted", "least_change_taken_as_resolved": "0.45 eV"}}, "failed": {"a barrier's change between two contacts on one III–V crystal": "an error in a change of 0.22 eV, against a bar of 0.40 and 0.17 for predicting no change", "a barrier's change between two nitrides or other such compounds on Si or Ge": "an error in a change of 0.36 eV, against a bar of 0.40 and 0.26 for predicting no change"}}, "notes": ["with one cell, the barrier is that of the arrangement found, and another search could give a different one", "every interface is clean and at 0 K; the search lets the outer 3 to 4 Å of each crystal mix, which for a reactive metal can take up most or all of the contact, as that may be only 11 Å thick", "the search is short and can miss the lowest arrangement, and the barriers have no image lowering or band bending", "the k-mesh is shifted to leave out the zone's centre, so states at a band's very edge aren't sampled; a negative barrier means that the Fermi level lies in the band, and its size is rough", "VASP supplied the band edges' small steps from the k-mesh to the true extrema, and the spin–orbit shift"], "caution": "Some of these results are doubtful; see the notes after them.", "electron_barrier_eV": 1.57, "hole_barrier_eV": 0.38, "hse06_band_gap_eV": 1.96, "interface_energy_J_per_m2": 1.37, "interface_energy_with_no_reservoir_J_per_m2": 1.65, "values_are": "means over the cells", "cells_without_a_result": 0, "barrier_standard_error_eV": 0.5, "barrier_standard_error_is": "from the difference between a cell's two interfaces", "chemical_potentials_against_the_elements_eV": {"Zn": -0.57, "Te": -0.57, "Rh": -0.56, "Si": -1.12}, "cells": [{"contact_face": "(001)", "contact_strains_percent": [6.3, -1.4], "area_angstrom2": 112.2, "formula": "Rh78Si40Te48Zn43", "electron_barrier_eV": 1.57, "hole_barrier_eV": 0.38, "interface_energy_J_per_m2": 1.37, "rough_electron_barriers_at_the_semiconductors_upper_and_lower_faces_from_the_field_in_its_middle_eV": [2.08, 1.07], "k_mesh": [4, 2, 1], "largest_force_eV_per_angstrom": 0.109, "relaxation_settled": true, "thickest_mixed_layer_angstrom": 0.0, "contact_atoms": 118, "contact_atoms_over_3.6_angstrom_from_the_semiconductors": 83, "structure_from_the_learned_potential": {"lattice_angstrom": [[4.324, 8.647, 0.0], [-8.647, 8.647, 0.0], [-4.491, 0.231, 37.921]], "species": ["Rh", "Rh", "Rh", "Rh", "Rh", "Si", "Si", "Si", "Si", "Si", "Rh", "Rh", "Rh", "Rh", "Rh", "Rh", "Rh", "Rh", "Rh", "Si", "Si", "Si", "Si", "Si", "Rh", "Rh", "Rh", "Rh", "Te", "Te", "Te", "Te", "Te", "Te", "Zn", "Zn", "Zn", "Zn", "Zn", "Zn", "Te", "Te", "Te", "Te", "Te", "Te", "Zn", "Zn", "Zn", "Zn", "Zn", "Zn", "Te", "Te", "Te", "Te", "Te", "Te", "Zn", "Zn", "Zn", "Zn", "Zn", "Zn", "Te", "Te", "Te", "Te", "Te", "Te", "Zn", "Zn", "Zn", "Zn", "Zn", "Zn", "Te", "Te", "Te", "Te", "Te", "Te", "Zn", "Zn", "Zn", "Zn", "Zn", "Zn", "Te", "Te", "Te", "Te", "Te", "Te", "Zn", "Zn", "Zn", "Zn", "Zn", "Zn", "Te", "Te", "Te", "Te", "Te", "Te", "Zn", "Zn", "Zn", "Zn", "Te", "Te", "Te", "Te", "Te", "Te", "Zn", "Zn", "Zn", "Rh", "Rh", "Rh", "Rh", "Rh", "Si", "Si", "Si", "Si", "Si", "Rh", "Rh", "Rh", "Rh", "Rh", "Rh", "Rh", "Rh", "Rh", "Rh", "Si", "Si", "Si", "Si", "Si", "Rh", "Rh", "Rh", "Rh", "Rh", "Rh", "Rh", "Rh", "Rh", "Rh", "Si", "Si", "Si", "Si", "Si", "Rh", "Rh", "Rh", "Rh", "Rh", "Rh", "Rh", "Rh", "Rh", "Rh", "Si", "Si", "Si", "Si", "Si", "Rh", "Rh", "Rh", "Rh", "Rh", "Rh", "Rh", "Rh", "Rh", "Rh", "Si", "Si", "Si", "Si", "Si", "Rh", "Rh", "Rh", "Rh", "Rh", "Rh", "Rh", "Rh", "Rh", "Rh", "Si", "Si", "Si", "Si", "Si", "Rh", "Rh", "Rh", "Rh", "Rh"], "cartesian_positions_angstrom": [[-6.775, 11.215, -14.291], [2.626, 9.66, -14.216], [-3.434, 13.137, -14.165], [-4.236, 6.139, -14.092], [-0.782, 7.746, -14.019], [1.516, 7.194, -13.712], [-1.697, 5.524, -13.678], [-0.877, 12.47, -13.641], [-8.058, 9.201, -13.534], [-4.413, 10.953, -13.532], [-6.931, 7.162, -13.426], [-3.45, 8.798, -13.361], [-6.192, 13.696, -13.28], [0.152, 10.363, -13.234], [-0.481, 3.488, -13.252], [3.37, 7.642, -12.379], [-3.127, 4.156, -12.345], [-5.964, 9.513, -12.305], [-2.37, 11.179, -12.293], [-4.056, 14.32, -12.269], [-1.445, 9.02, -12.192], [2.239, 10.727, -12.163], [-4.826, 7.302, -12.156], [-7.03, 11.765, -12.008], [-1.602, 13.88, -11.896], [-2.535, 6.788, -11.668], [-4.74, 12.255, -11.407], [0.068, 1.446, -11.378], [2.291, 8.69, -10.158], [-2.376, 4.744, -9.953], [1.987, 4.894, -9.93], [-6.42, 8.469, -9.926], [-2.276, 12.39, -9.898], [-2.076, 8.502, -9.71], [-4.502, 12.968, -8.505], [-0.128, 4.252, -8.511], [-0.015, 0.027, -8.469], [-0.09, 12.988, -8.38], [0.178, 8.579, -8.386], [-4.386, 8.751, -8.331], [-0.016, 2.163, -6.918], [0.024, 6.424, -6.882], [0.035, 10.784, -6.91], [-4.354, 6.512, -6.869], [-4.343, 10.884, -6.856], [-4.311, 15.137, -6.934], [-6.486, 6.486, -5.35], [-6.486, 10.809, -5.35], [2.162, 6.486, -5.35], [-2.162, 2.162, -5.35], [-2.162, 6.486, -5.35], [-2.162, 10.809, -5.35], [-6.486, 8.647, -3.822], [-6.486, 12.971, -3.822], [2.162, 8.647, -3.822], [-2.162, 4.324, -3.822], [-2.162, 8.647, -3.822], [-2.162, 12.971, -3.822], [-4.324, 4.324, -2.293], [-4.324, 8.647, -2.293], [-4.324, 12.971, -2.293], [4.324, 8.647, -2.293], [0.0, 4.324, -2.293], [0.0, 8.647, -2.293], [-4.324, 6.486, -0.764], [-4.324, 10.809, -0.764], [-4.324, 15.133, -0.764], [0.0, 2.162, -0.764], [0.0, 6.486, -0.764], [0.0, 10.809, -0.764], [-2.162, 2.162, 0.764], [-2.162, 6.486, 0.764], [-2.162, 10.809, 0.764], [-6.486, 6.486, 0.764], [-6.486, 10.809, 0.764], [2.162, 6.486, 0.764], [-2.162, 4.324, 2.293], [-2.162, 8.647, 2.293], [-2.162, 12.971, 2.293], [-6.486, 8.647, 2.293], [-6.486, 12.971, 2.293], [2.162, 8.647, 2.293], [4.324, 8.647, 3.822], [0.0, 4.324, 3.822], [0.0, 8.647, 3.822], [0.0, 12.971, 3.822], [-4.324, 8.647, 3.822], [-4.324, 12.971, 3.822], [0.0, 2.162, 5.35], [0.0, 6.486, 5.35], [0.0, 10.809, 5.35], [-4.324, 6.486, 5.35], [-4.324, 10.809, 5.35], [-4.324, 15.133, 5.35], [-6.496, 6.493, 6.86], [-6.476, 10.81, 6.897], [2.153, 6.298, 6.858], [2.146, 10.841, 6.818], [-2.148, 6.59, 6.961], [-2.162, 10.735, 7.056], [1.962, 8.575, 8.208], [-2.243, 4.32, 8.319], [-6.387, 8.617, 8.35], [-1.93, 13.072, 8.39], [-6.18, 12.905, 8.497], [-2.177, 8.627, 8.742], [0.087, 4.062, 9.356], [-0.08, 0.15, 9.351], [0.133, 8.623, 10.154], [-2.374, 13.838, 10.828], [-0.663, 2.091, 11.011], [-4.452, 15.418, 11.2], [-0.191, 6.038, 11.361], [-2.739, 11.184, 11.553], [-3.718, 4.431, 11.532], [-5.885, 9.821, 11.577], [0.175, 10.279, 12.187], [-3.336, 8.36, 12.292], [-6.058, 13.714, 12.31], [1.105, 7.972, 12.707], [-2.261, 6.091, 13.033], [-7.987, 9.813, 13.129], [-1.465, 12.994, 13.185], [-4.749, 11.481, 13.292], [2.482, 9.878, 13.566], [-4.589, 6.461, 13.634], [-1.018, 8.129, 13.674], [1.485, 3.248, 13.757], [-3.718, 13.652, 13.768], [-4.798, 15.826, 13.8], [0.434, 5.362, 13.804], [-5.471, 8.673, 13.822], [-3.078, 3.387, 13.823], [-2.099, 10.257, 13.848], [0.422, 9.624, 14.88], [-0.588, 2.883, 14.88], [-2.248, 15.055, 14.911], [-3.084, 7.946, 14.955], [-5.761, 13.43, 14.978], [1.809, 6.917, 15.067], [-1.627, 4.956, 15.165], [-7.588, 8.489, 15.19], [-4.116, 10.09, 15.253], [-0.688, 11.739, 15.234], [-3.1, 12.374, 15.624], [-6.539, 10.682, 15.636], [-4.007, 5.39, 15.639], [2.971, 8.99, 15.733], [-0.551, 7.148, 15.762], [0.688, 4.67, 16.634], [-1.851, 9.855, 16.651], [-4.414, 15.14, 16.663], [-2.778, 2.913, 16.636], [-5.293, 8.179, 16.681], [-0.304, 2.458, 17.166], [-2.895, 7.565, 17.222], [-5.488, 12.842, 17.197], [0.566, 9.311, 17.206], [-2.023, 14.528, 17.164], [-1.865, 5.443, 17.479], [-4.427, 10.727, 17.483], [1.642, 7.207, 17.445], [-0.993, 12.404, 17.48], [-7.863, 9.017, 17.476], [-6.922, 11.382, 18.452], [-0.869, 7.852, 18.462], [-3.465, 13.102, 18.445], [2.596, 9.629, 18.445], [-4.341, 6.123, 18.449], [0.19, 5.754, 18.738], [-2.418, 10.978, 18.752], [3.661, 7.529, 18.747], [-3.293, 4.014, 18.758], [-5.86, 9.277, 18.774], [-0.854, 3.515, 19.25], [-3.463, 8.703, 19.227], [2.616, 5.264, 19.256], [0.013, 10.423, 19.241], [-6.89, 7.009, 19.223], [-2.159, 6.11, 20.289], [-4.731, 11.315, 20.261], [1.335, 7.835, 20.219], [-1.289, 13.028, 20.285], [0.444, 0.932, 20.234], [1.531, 3.187, 20.743], [-1.137, 8.328, 20.74], [-3.69, 13.559, 20.737], [2.349, 10.109, 20.724], [-4.602, 6.671, 20.704], [0.442, 5.297, 21.025], [-2.17, 10.466, 21.009], [-4.755, 15.669, 21.02], [-3.032, 3.552, 21.045], [-5.652, 8.79, 21.055], [-0.471, 2.901, 22.008], [-3.19, 8.133, 22.005], [-5.691, 13.296, 22.04], [0.306, 9.743, 22.003], [-2.3, 15.044, 22.006], [-1.593, 4.982, 22.347], [-4.196, 10.24, 22.353], [1.861, 6.76, 22.288], [-0.704, 11.894, 22.341], [-7.67, 8.503, 22.311], [-6.56, 10.771, 22.88], [-0.692, 7.208, 22.862], [-3.072, 12.464, 22.858], [2.911, 9.016, 22.771], [-4.091, 5.599, 22.813]]}, "structure_relaxed_in_r2scan": {"lattice_angstrom": [[4.324, 8.647, 0.0], [-8.647, 8.647, 0.0], [-4.468, 0.217, 37.967]], "species": ["Rh", "Rh", "Rh", "Rh", "Rh", "Si", "Si", "Si", "Si", "Si", "Rh", "Rh", "Rh", "Rh", "Rh", "Rh", "Rh", "Rh", "Rh", "Si", "Si", "Si", "Si", "Si", "Rh", "Rh", "Rh", "Rh", "Te", "Te", "Te", "Te", "Te", "Te", "Zn", "Zn", "Zn", "Zn", "Zn", "Zn", "Te", "Te", "Te", "Te", "Te", "Te", "Zn", "Zn", "Zn", "Zn", "Zn", "Zn", "Te", "Te", "Te", "Te", "Te", "Te", "Zn", "Zn", "Zn", "Zn", "Zn", "Zn", "Te", "Te", "Te", "Te", "Te", "Te", "Zn", "Zn", "Zn", "Zn", "Zn", "Zn", "Te", "Te", "Te", "Te", "Te", "Te", "Zn", "Zn", "Zn", "Zn", "Zn", "Zn", "Te", "Te", "Te", "Te", "Te", "Te", "Zn", "Zn", "Zn", "Zn", "Zn", "Zn", "Te", "Te", "Te", "Te", "Te", "Te", "Zn", "Zn", "Zn", "Zn", "Te", "Te", "Te", "Te", "Te", "Te", "Zn", "Zn", "Zn", "Rh", "Rh", "Rh", "Rh", "Rh", "Si", "Si", "Si", "Si", "Si", "Rh", "Rh", "Rh", "Rh", "Rh", "Rh", "Rh", "Rh", "Rh", "Rh", "Si", "Si", "Si", "Si", "Si", "Rh", "Rh", "Rh", "Rh", "Rh", "Rh", "Rh", "Rh", "Rh", "Rh", "Si", "Si", "Si", "Si", "Si", "Rh", "Rh", "Rh", "Rh", "Rh", "Rh", "Rh", "Rh", "Rh", "Rh", "Si", "Si", "Si", "Si", "Si", "Rh", "Rh", "Rh", "Rh", "Rh", "Rh", "Rh", "Rh", "Rh", "Rh", "Si", "Si", "Si", "Si", "Si", "Rh", "Rh", "Rh", "Rh", "Rh", "Rh", "Rh", "Rh", "Rh", "Rh", "Si", "Si", "Si", "Si", "Si", "Rh", "Rh", "Rh", "Rh", "Rh"], "cartesian_positions_angstrom": [[-6.816, 11.224, -14.312], [2.614, 9.668, -14.23], [-3.435, 13.146, -14.208], [-4.294, 6.154, -14.138], [-0.809, 7.788, -14.047], [1.505, 7.187, -13.73], [-1.716, 5.564, -13.674], [-0.898, 12.474, -13.657], [-8.074, 9.171, -13.568], [-4.474, 10.958, -13.53], [-6.939, 7.127, -13.436], [-3.478, 8.781, -13.383], [-6.191, 13.686, -13.29], [0.133, 10.368, -13.216], [-0.525, 3.515, -13.274], [3.377, 7.611, -12.414], [-3.159, 4.197, -12.354], [-6.011, 9.51, -12.316], [-2.422, 11.199, -12.332], [-4.066, 14.27, -12.264], [-1.492, 9.035, -12.178], [2.212, 10.773, -12.193], [-4.826, 7.304, -12.144], [-7.091, 11.785, -12.038], [-1.6, 13.887, -11.895], [-2.533, 6.812, -11.645], [-4.811, 12.226, -11.357], [0.007, 1.427, -11.426], [2.376, 8.633, -10.175], [-2.385, 4.774, -9.964], [1.99, 4.913, -9.903], [-6.39, 8.522, -9.916], [-2.272, 12.353, -9.931], [-2.027, 8.5, -9.676], [-4.512, 12.951, -8.506], [-0.138, 4.226, -8.52], [0.0, -0.007, -8.425], [-0.097, 12.997, -8.374], [0.219, 8.573, -8.358], [-4.347, 8.745, -8.332], [-0.016, 2.153, -6.914], [0.034, 6.405, -6.882], [0.043, 10.786, -6.909], [-4.355, 6.514, -6.865], [-4.334, 10.879, -6.852], [-4.299, 15.11, -6.923], [-6.486, 6.486, -5.35], [-6.486, 10.809, -5.35], [2.162, 6.486, -5.35], [-2.162, 2.162, -5.35], [-2.162, 6.486, -5.35], [-2.162, 10.809, -5.35], [-6.486, 8.647, -3.822], [-6.486, 12.971, -3.822], [2.162, 8.647, -3.822], [-2.162, 4.324, -3.822], [-2.162, 8.647, -3.822], [-2.162, 12.971, -3.822], [-4.324, 4.324, -2.293], [-4.324, 8.647, -2.293], [-4.324, 12.971, -2.293], [4.324, 8.647, -2.293], [0.0, 4.324, -2.293], [0.0, 8.647, -2.293], [-4.324, 6.486, -0.764], [-4.324, 10.809, -0.764], [-4.324, 15.133, -0.764], [0.0, 2.162, -0.764], [0.0, 6.486, -0.764], [0.0, 10.809, -0.764], [-2.162, 2.162, 0.764], [-2.162, 6.486, 0.764], [-2.162, 10.809, 0.764], [-6.486, 6.486, 0.764], [-6.486, 10.809, 0.764], [2.162, 6.486, 0.764], [-2.162, 4.324, 2.293], [-2.162, 8.647, 2.293], [-2.162, 12.971, 2.293], [-6.486, 8.647, 2.293], [-6.486, 12.971, 2.293], [2.162, 8.647, 2.293], [4.324, 8.647, 3.822], [0.0, 4.324, 3.822], [0.0, 8.647, 3.822], [0.0, 12.971, 3.822], [-4.324, 8.647, 3.822], [-4.324, 12.971, 3.822], [0.0, 2.162, 5.35], [0.0, 6.486, 5.35], [0.0, 10.809, 5.35], [-4.324, 6.486, 5.35], [-4.324, 10.809, 5.35], [-4.324, 15.133, 5.35], [-6.503, 6.479, 6.851], [-6.479, 10.805, 6.893], [2.152, 6.281, 6.848], [2.146, 10.849, 6.811], [-2.144, 6.6, 6.953], [-2.16, 10.715, 7.05], [1.956, 8.574, 8.191], [-2.214, 4.337, 8.307], [-6.38, 8.608, 8.346], [-1.841, 13.055, 8.371], [-6.151, 12.901, 8.472], [-2.184, 8.623, 8.75], [0.121, 4.097, 9.333], [-0.082, 0.178, 9.309], [0.14, 8.636, 10.12], [-2.386, 13.844, 10.78], [-0.646, 2.116, 10.964], [-4.452, 15.427, 11.183], [-0.176, 6.065, 11.338], [-2.801, 11.226, 11.542], [-3.727, 4.398, 11.516], [-5.935, 9.863, 11.572], [0.163, 10.292, 12.209], [-3.321, 8.35, 12.297], [-6.063, 13.72, 12.302], [1.105, 7.996, 12.706], [-2.26, 6.072, 12.999], [-8.024, 9.778, 13.091], [-1.468, 13.016, 13.191], [-4.791, 11.506, 13.292], [2.477, 9.913, 13.586], [-4.579, 6.454, 13.655], [-1.014, 8.107, 13.677], [1.46, 3.219, 13.738], [-3.721, 13.643, 13.76], [-4.779, 15.795, 13.804], [0.45, 5.354, 13.782], [-5.475, 8.68, 13.811], [-3.09, 3.396, 13.853], [-2.103, 10.242, 13.812], [0.42, 9.597, 14.876], [-0.567, 2.881, 14.898], [-2.234, 15.017, 14.925], [-3.07, 7.903, 14.94], [-5.759, 13.394, 14.982], [1.814, 6.918, 15.039], [-1.628, 4.963, 15.146], [-7.58, 8.489, 15.174], [-4.118, 10.073, 15.246], [-0.695, 11.736, 15.229], [-3.108, 12.364, 15.626], [-6.56, 10.721, 15.679], [-4.004, 5.394, 15.692], [2.981, 8.987, 15.729], [-0.541, 7.136, 15.766], [0.687, 4.666, 16.61], [-1.841, 9.853, 16.598], [-4.408, 15.124, 16.621], [-2.778, 2.889, 16.623], [-5.287, 8.198, 16.631], [-0.308, 2.463, 17.183], [-2.895, 7.573, 17.227], [-5.494, 12.85, 17.209], [0.573, 9.318, 17.212], [-2.031, 14.547, 17.183], [-1.851, 5.423, 17.496], [-4.406, 10.71, 17.498], [1.657, 7.187, 17.429], [-0.988, 12.382, 17.499], [-7.85, 8.983, 17.486], [-6.933, 11.419, 18.464], [-0.885, 7.894, 18.458], [-3.483, 13.138, 18.448], [2.59, 9.648, 18.461], [-4.359, 6.163, 18.449], [0.192, 5.758, 18.74], [-2.41, 10.964, 18.75], [3.662, 7.517, 18.738], [-3.294, 4.005, 18.76], [-5.857, 9.274, 18.768], [-0.858, 3.514, 19.303], [-3.475, 8.709, 19.261], [2.61, 5.282, 19.296], [0.018, 10.422, 19.291], [-6.895, 7.006, 19.278], [-2.158, 6.117, 20.258], [-4.744, 11.326, 20.242], [1.334, 7.834, 20.191], [-1.303, 13.038, 20.267], [0.445, 0.934, 20.217], [1.53, 3.179, 20.777], [-1.142, 8.323, 20.754], [-3.682, 13.554, 20.765], [2.352, 10.116, 20.754], [-4.6, 6.675, 20.73], [0.422, 5.324, 21.039], [-2.195, 10.5, 21.029], [-4.771, 15.705, 21.038], [-3.06, 3.594, 21.077], [-5.66, 8.823, 21.063], [-0.462, 2.881, 22.033], [-3.171, 8.118, 22.022], [-5.676, 13.28, 22.04], [0.318, 9.717, 22.004], [-2.29, 15.031, 22.033], [-1.601, 4.992, 22.371], [-4.192, 10.248, 22.387], [1.857, 6.773, 22.304], [-0.717, 11.889, 22.372], [-7.666, 8.515, 22.325], [-6.531, 10.744, 22.923], [-0.659, 7.188, 22.884], [-3.071, 12.459, 22.911], [2.92, 9.004, 22.828], [-4.089, 5.619, 22.862]]}}], "notes_on_the_results": {"notes": ["in cell 1 the two interfaces together are rich in the semiconductor's anions, as the search could choose among a face's endings and add atoms; a real contact with fewer to draw on could have another barrier", "at hole barriers under −0.01 eV the Fermi level is inside r²SCAN's own valence band, whose holes may hold the barrier up", "the search could add or remove atoms at the chemical potentials given, as if from a reservoir, and the interface energy includes what that gained; had the two crystals been their only source, with pure elements left over, the same cells would give 1.65 J/m², or less if those elements reacted in turn", "the calculated gap is 0.2 to 0.4 eV narrower than the measured one"]}, "run_times": ["structure search with the learned potential PET-MAD, 2 runs (209 to 232 atoms): 1,212 to 2,012 s each on 16 vCPUs (AMD EPYC).", "r²SCAN relaxation in our DFT code (209 atoms): 185 s on 60 vCPUs (AMD EPYC).", "r²SCAN single point in our DFT code (209 atoms): 461 s on 60 vCPUs (AMD EPYC)."]}